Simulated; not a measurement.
{"formula": "MgRh2In2", "space_group": "P4/mbm", "property": "plasma frequency and Fermi velocity", "method": {"name": "r²SCAN", "program": "The DFT code and BoltzTraP2 26.3.1", "known_error": "In our tests on 28 metals, its plasma frequencies missed the measured ones by 13% in the median and were mostly too high, most of all in the magnets Fe and FeSn, at 1.7 and 2.6 times the measured."}, "notes": ["BoltzTraP2 interpolated the bands from 300 irreducible k-points. The sums over the Fermi surface are at 300 K, without spin–orbit coupling. The plasma frequency is Drude's, unscreened. All electrons are taken to have one mean free path λ, which isn't calculated. Correlations that make electrons heavier are left out."], "values": {"plasma_frequency_eV": 4.67, "rms_fermi_velocity_1e5_m_per_s": 6.65, "resistivity_times_mean_free_path_1e-16_ohm_m2": 15.6, "lowest_plasma_frequency_eV": 4.36, "highest_plasma_frequency_eV": 4.82, "resistivity_times_mean_free_path_along_best_axis_1e-16_ohm_m2": 15.2, "resistivity_times_mean_free_path_along_worst_axis_1e-16_ohm_m2": 16.6}, "structure": {"cell": {"a": 7.466, "c": 3.204}, "sites": [["Mg", "2a", 0, 0, 0], ["Rh", "4g", 0.1461, 0.6461, 0], ["In", "4h", 0.348, 0.848, 0.5]], "relaxed_in": "r²SCAN", "starting_structure": "a calculated one from the Alexandria database"}, "ground_state": {"method": "r²SCAN", "program": "dft", "energy_above_hull_meV_per_atom": 69, "magnetic_order": "none"}, "notes_on_the_results": {"notes": ["The plasma frequency is 4.82 eV in the ab plane and 4.36 along c, with a root mean square of 4.67. On their own k-mesh, these sums have 0.34 states per eV and atom at the Fermi level.", "The resistivity times λ is 15.2 × 10⁻¹⁶ Ω m² in the ab plane and 16.6 along c, with a harmonic mean of 15.6.", "The remaining notes are on the crystal's structure and ground state.", "Another structure of this formula, one from Alexandria in space group Imma, lies 57 meV per atom below the crystal."]}, "run_times": {"this_property": ["r²SCAN single point with band energies (10 atoms, 252 k-points, bands at 54 k-points): 17 s on 4 vCPUs (Intel Xeon).", "r²SCAN single point with band energies, 4 runs (10 atoms, 252 k-points): from 8 s (bands at 130 k-points) to 18 s (bands at 320 k-points) on 16 vCPUs (AMD EPYC), summing to 52 s.", "BoltzTraP2, band interpolation and Boltzmann transport, 3 runs (10 atoms, 5 bands): from 5 s (54 irreducible k-points) to 6 s (300 irreducible k-points) on 4 vCPUs (Intel Xeon), summing to 17 s.", "Together these used 16 vCPU-minutes."]}}